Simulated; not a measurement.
{"formula": "NbTe2", "space_group": "C2/m", "property": "electron–phonon coupling and superconductivity", "method": {"name": "An attempt at harmonic phonons and their coupling to the electrons by linear response in r²SCAN, without spin–orbit coupling, and then at the isotropic Eliashberg equations, with an assumed μ* of 0.13, the conventional value (arXiv:cond-mat/9604124), which we take at the phonons' root mean square energy", "program": "dft", "known_error": "In our tests, several metals that have been made had an imaginary phonon in PBEsol, and of the 48 that didn't, three had one in r²SCAN."}, "notes": ["The DFT code relaxed the crystal again in r²SCAN, where its volume is 4.0% larger and its cell's proportions change by 2%. Linear response gave its harmonic phonons and their coupling to the electrons, on a mesh that stands for a supercell 17 Å wide. The electrons' smearing of 0.4 eV, with which the phonons were calculated, can hide a weak charge-density wave. For the sums over the Fermi surface, the phonons and their coupling were interpolated onto a much denser mesh.", "The second relaxation and the linear response have no dispersion forces."], "caution": "Some of these results are doubtful; see the notes after them.", "values": {"electron_phonon_coupling_lambda": null, "superconducting_temperature_K": null}, "structure": {"cell": {"a": 14.75, "b": 3.677, "c": 9.444, "beta": 110.59}, "sites": [["Nb", "2a", 0, 0, 0], ["Nb", "4i", 0.362, 0, 0.7106], ["Te", "4i", 0.004, 0, 0.3067], ["Te", "4i", 0.2956, 0, 0.381], ["Te", "4i", 0.3516, 0, 0.9874]], "relaxed_in": "r²SCAN+rVV10", "starting_structure": "a measured one from the Crystallography Open Database"}, "measured": ["The measured superconducting critical temperature is about 0.5 K (quoted by Hu et al., arXiv:2110.15746, 2021).", "Another published value of the superconducting critical temperature is 0.74 K (quoted by Chen et al., arXiv:1706.08661, 2017)."], "ground_state": {"method": "r²SCAN+rVV10", "program": "dft", "energy_above_hull_meV_per_atom": 0, "magnetic_order": "none"}, "notes_on_the_results": {"notes": ["No value is given. Its phonons are real at the calculated wavevectors but come out imaginary between them, as they do in a crystal that is nearly unstable, or on a mesh that is too coarse. There were 3 runs, in which the phonons' mesh, the k-points and the Fermi surface's mesh stood for supercells of the following widths. At 11, 33 and 89 Å, some phonons came out imaginary between the calculated wavevectors, and λ was 0.36. At 13, 27 and 108 Å, some phonons came out imaginary between the calculated wavevectors, and λ was 0.54. At 17, 34 and 102 Å, some phonons came out imaginary between the calculated wavevectors, and λ was 0.78. No larger mesh was tried, by our limits on a calculation's memory and time.", "The run's numbers follow all the same. They may be far off.", "Coupling: λ = 0.78, with 0.38 states per eV per atom at r²SCAN's Fermi level. The phonons that couple have a logarithmic mean of 4.8 meV and a root mean square of 10.0 meV, so λ⟨ω²⟩ = 78 meV². That product goes inversely as the mass of the atoms that move, so it weighs light atoms most, and compares the strength of scattering only between crystals of like masses. The highest phonon is 33.6 meV.", "Phonons under 3.6 meV give half of λ. Phonons this soft may be real, or too soft. In our test, r²SCAN gave Cd such phonons, and over twice its measured λ. By wavevector, the 15% of the zone that couples most strongly gives half. The three lowest of the 27 branches give 66%. By the atoms that move, Nb gives 0.33 and Te gives 0.45.", "Transition: the isotropic Eliashberg equations give 1.7 K with an assumed repulsion of μ* = 0.13 at the phonons' root mean square energy, 2.2 K with 0.10 and 1.2 K with 0.16. McMillan's formula gives 2.0 K, and Allen and Dynes's 2.1 K.", "The anisotropic equations, which let the gap vary over the Fermi surface as it can in a clean crystal, and follow the density of states away from the Fermi level, give 3.2 K. At a quarter of that temperature, the middle 90% of the states at the Fermi level have gaps of 0.10 to 0.73 meV, a spread of 200% of their mean.", "The coupling makes the electrons 1 + λ = 1.78 times as heavy, and with that their heat capacity over the temperature is γ = 4.76 mJ/(mol K²) per formula unit. The bands alone give a plasma energy of E = 2.0 eV and a Fermi speed of v = 0.34 × 10⁶ m/s, in the mean over directions. Without defects, the London penetration depth is then ħc√(1 + λ)/E = 130 nm. Mitrović's fit gives a superconducting gap of Δ = 0.26 meV for the isotropic transition, and so a coherence length of ħv/(πΔ(1 + λ)) = 154 nm.", "With an eighth of the points on the mesh for the Fermi surface, λ comes out within 1%, and the transition within 0.1 K. The full mesh's density of states is within 3% of the converged one. These numbers are from the run at 17, 34 and 102 Å. At q = (0, 0, 0.5), q = (0.5, 0.5, 0), q = (0.5, 0.5, −0.5) and q = (1, 0, 0) in the reciprocal axes of the cell that is given, where a distortion would double the primitive cell, the phonons are merely interpolated, so an instability there could be missed. The usual correction of the interpolated phonons, from a finer mesh of k-points, couldn't be had, so they are interpolated plainly, which can put λ a fifth or more off."]}, "run_times": {"this_property": ["r²SCAN single point (9 atoms, 36 k-points): 10 s on 4 vCPUs (Intel Xeon Platinum 8259CL).", "r²SCAN relaxation, 2 runs (9 atoms): 42 s (180 k-points, 8 steps) and 89 s (400 k-points, 4 steps) on 4 vCPUs.", "r²SCAN DFPT electron–phonon coupling with its ground state, Boltzmann resistivity and Eliashberg equations, 3 runs (9 atoms): from 67 min (80 k-points, 10-point q-mesh, 5,120-point fine k- and q-mesh) to 1.9 h (160 k-points, 20-point q-mesh, 4,320-point fine k- and q-mesh) on 60 vCPUs (Intel Xeon), summing to 4.3 h.", "Together these used 256 vCPU-hours."]}}